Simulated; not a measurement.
{"formula": "MgCoTeO6", "space_group": "P312", "property": "relaxed structure and formation energy", "method": {"name": "r²SCAN+U (U = 2.3 eV on Co)", "program": "dft", "known_error": "On oxides and halides with a U in our tests, it missed measured formation enthalpies by 0.03 eV per atom and volumes by 1% on average. Its competing phases and elements may have used any of our builds. Put on one zero, their energies agreed within 0.13 meV per atom in nine of ten, but about one magnetic run in fifty ended in another state."}, "notes": ["A learned potential took the relaxation's first steps, and DFT finished it. No distortion of lower symmetry was looked for, except any that an order of spins or orbitals brings, so the crystal may be unstable against one.", "The values with spin–orbit coupling rest on a further run, with no atom moved and the spins started along c. All the others leave it out.", "The hull is built from a list of measured and predicted phases of these elements, in the same method. Most of those were relaxed by a learned potential and then loosely by DFT, which in a few left the potential's cell as it was.", "The energies of the metals with a U, and of O₂, F₂ and Cl₂, each have a shift that is fitted to measured formation enthalpies.", "The formation energy is relative to hcp Mg, Co's fitted energy, trigonal Te and O₂'s fitted energy.", "Our list of phases has no other structure of this formula, so none was compared.", "Its gap is called direct or indirect in the zone of the magnetic cell, which is twice as large as the crystal's primitive cell and folds its bands.", "In our tests on oxides, the gap in r²SCAN with a U missed measured ones by 0.5 eV on average, and was about as often too wide as too narrow.", "r²SCAN+U can choose the wrong magnetic order, or give one to a crystal that really has none."], "caution": "Some of these results are doubtful; see the notes after them.", "structure": {"cell": {"a": 4.928, "c": 4.519}, "sites": [["Mg", "1a", 0, 0, 0], ["Co", "1d", "1/3", "2/3", 0.5], ["Te", "1f", "2/3", "1/3", 0.5], ["O", "6l", 0.0077, 0.3581, 0.7282]], "relaxed_in": "r²SCAN+U (U = 2.3 eV on Co)", "before_relaxation": {"source": "a guess, made by putting other elements into a structure that a learned potential had relaxed, and scaling its cell", "space_group": "P312", "cell": {"a": 5.017, "c": 4.592}, "sites": [["Mg", "1a", 0, 0, 0], ["Co", "1d", "1/3", "2/3", 0.5], ["Te", "1f", "2/3", "1/3", 0.5], ["O", "6l", 0.0034, 0.3578, 0.73]]}}, "values": {"formation_energy_eV_per_atom": -1.54, "energy_above_hull_meV_per_atom": 48, "band_gap_eV": 1.33, "gap_is_direct": true, "least_direct_gap_eV": 1.33, "density_g_per_cm3": 5.36, "volume_Å3_per_atom": 10.56, "magnetic_order": "antiferromagnetic", "kind_of_order_is_decided_in_this_method": true, "net_moment_μB_per_formula_unit": 0.0, "formation_energy_with_spin_orbit_eV_per_atom": -1.532, "band_gap_with_spin_orbit_eV": 1.33, "dimensions_of_bonding": 3, "is_polar": false, "nearest_neighbours_Å": {"Co–O": 1.87, "Te–O": 1.92, "Mg–O": 2.13}, "neighbours": {"Mg": "6 O at 2.13 Å [MgO₆ octahedron]", "Co": "6 O at 1.87 Å [CoO₆ octahedron, angles 84 to 93°]", "Te": "6 O at 1.92 Å [TeO₆ octahedron, angles 82 to 94°]", "O": "1 Co at 1.87 Å, 1 Te at 1.92 Å and 1 Mg at 2.13 Å"}, "shortest_distances_of_other_pairs_Å": {"Mg–Co": 3.63}, "lowest_mixture_of_other_formulas": [{"formula": "MgTeO4", "space_group": "P2/c", "share_of_atoms": 0.667, "formation_energy_eV_per_atom": -1.873, "structure_is_from": "the Materials Project"}, {"formula": "Co3O4", "space_group": "Fd-3m", "share_of_atoms": 0.259, "formation_energy_eV_per_atom": -1.309, "structure_is_from": "the Materials Project"}, {"formula": "O2", "share_of_atoms": 0.074}], "energy_above_that_mixture_meV_per_atom": 48}, "notes_on_the_results": {"notes": ["Through its 6 O, Mg shares corners with 6 Co and 6 Te. Through its 6 O, Co shares edges with 3 Te, and corners with 6 Mg. Through its 6 O, Te shares edges with 3 Co, and corners with 6 Mg.", "Occupations of the d shells' natural orbitals, out of 1 for each spin, with U = 2.3 eV on Co: Co, majority 1.00 × 2, 0.99, 0.52 × 2 and minority 0.99 × 2, 0.41 × 2, 0.21.", "The electrons with a U may settle in several states, and this is the lowest that a search found in this cell."]}, "run_times": {"relaxation_and_ground_state": ["The learned potential PET-OMat, first guess at the structure, which DFT may not use (9 atoms): 12 s on 4 vCPUs (AMD EPYC).", "r²SCAN+U single point, 22 runs: from 7 s (9 atoms, 252 k-points, light settings) to 48 s (9 atoms, 384 k-points, spin-polarised, light settings) on 4 vCPUs (AMD EPYC), summing to 6.6 min.", "r²SCAN+U single point, 10 runs (spin-polarised): from 10 s (18 atoms, 196 k-points, light settings) to 36 s (36 atoms, 96 k-points, light settings) on 16 vCPUs (AMD EPYC), summing to 3.6 min.", "r²SCAN+U search for the lowest filling of the orbitals, 3 runs (spin-polarised, light settings): from 21 s (18 atoms, 18 k-points) to 2.1 min (9 atoms, 3×3×3 k-mesh) on 4 vCPUs (AMD EPYC), summing to 3.1 min.", "r²SCAN+U relaxation, 4 runs (spin-polarised): from 15 s (9 atoms, 252 k-points, 6 steps) to 77 s (9 atoms, 1,100 k-points, 8 steps) on 16 vCPUs (AMD EPYC), summing to 2.3 min.", "r²SCAN+U single point with band energies, 2 runs (18 atoms, 256 k-points, spin-polarised): 26 s (bands at 12 k-points) and 33 s (bands at 104 k-points) on 16 vCPUs (AMD EPYC).", "r²SCAN+U single point with band energies (18 atoms, 32 k-points, bands at 11 k-points, spin-polarised): 19 s on 4 vCPUs (AMD EPYC).", "r²SCAN+U+SOC single point with band energies (18 atoms, 32 k-points, bands at 11 k-points): 16 s on 16 vCPUs (AMD EPYC).", "Together these used 2.6 vCPU-hours."]}}